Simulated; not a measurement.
{"formula": "La2MgNi4As3", "space_group": "P-4m2", "property": "orbital make-up of the electronic states", "method": {"name": "r²SCAN, with Löwdin's projections of the states", "program": "our DFT code", "known_error": "In our tests on 61 crystals, our DFT code and VASP agreed within 0.05 eV on a centre and 1 point on a share nine times in ten, but another choice of orbitals often changes a share by 10 to 60% of itself, and typically moves a centre by 0.1 eV, or by 0.3 for an early metal's d and 0.7 for a metal's p."}, "notes": ["Our DFT code projects the states on free atoms' orbitals, made orthogonal by Löwdin's method, and our own script averages over energy, so counts and shares are approximate.", "A shell's centre is the mean energy of the middle 80% of its filled states, over all its element's atoms, and its marks are the means around their 10% and 90% points. Its count includes its share of the bonds, so a formally empty shell has one too.", "Energies are from the Fermi level, and states are counted down to −12 eV, or −17 for La 5d, As 4s and As 4p. A shell may have gaps between its marks, so its centre is a mean and needn't be a level. Weight in a distant band can pull a mark far out, and the centre too.", "Densities of states are of both spins, and are converged to about 5%, except beside narrow peaks and in dips. Those at the Fermi level are averaged over about 0.1 eV, so beside a steep edge they take in its tail.", "The rest of the states lies in shells that aren't named, such as most elements' outer s, or in no orbital, as between the atoms. Most metals' empty p shells aren't projected on, so their neighbours' counts and shares take in part of that weight.", "The d shell of La is wide enough to take in part of the neighbours' states, so its weight in the filled states and at the Fermi level can be too high.", "The f shell of La is empty in the free atom, so its count is mixed in from other states, and its weight in the filled states and at the Fermi level depends much on the projection."], "values": {"filled_shells": {"La 5d": {"electrons_per_atom": 2.4, "centre_eV": -2.78, "lower_mark_eV": null, "upper_mark_eV": -0.4}, "La 4f": {"electrons_per_atom": 0.2, "centre_eV": -1.91, "lower_mark_eV": -4.9, "upper_mark_eV": -0.2}, "Ni 3d": {"electrons_per_atom": 8.9, "centre_eV": -1.83, "lower_mark_eV": -3.4, "upper_mark_eV": -0.7}, "As 4s": {"electrons_per_atom": 1.5, "centre_eV": -11.71, "lower_mark_eV": -12.2, "upper_mark_eV": -8.8}, "As 4p": {"electrons_per_atom": 3.9, "centre_eV": -4.04, "lower_mark_eV": -5.7, "upper_mark_eV": -1.3}}, "states_at_the_fermi_level_per_eV_per_atom": 0.61, "mean_states_per_eV_per_atom_in_ranges_from_the_fermi_level": {"−1.5 to 0 eV": 0.93, "−0.3 to 0 eV": 0.75, "0 to 0.3 eV": 0.49, "0 to 1.5 eV": 0.35}, "shares_at_the_fermi_level_percent": {"Ni 3d": 39, "La 5d": 25, "As 4p": 16, "La 4f": 3, "As 4s": 1, "the rest": 15}, "states_at_the_fermi_level_per_eV_per_atom_of_its_element": {"La 5d": 0.77, "La 4f": 0.1, "Ni 3d": 0.59, "As 4s": 0.022, "As 4p": 0.32}}, "structure": {"cell": {"a": 4.149, "c": 9.993}, "sites": [["La", "2g", 0, 0.5, 0.2638], ["Mg", "1a", 0, 0, 0], ["Ni", "1c", 0.5, 0.5, 0.5], ["Ni", "1d", 0, 0, 0.5], ["Ni", "2g", 0, 0.5, 0.8623], ["As", "1b", 0.5, 0.5, 0], ["As", "2g", 0, 0.5, 0.6256]], "relaxed_in": "r²SCAN", "starting_structure": "a calculated one from the Alexandria database"}, "ground_state": {"method": "r²SCAN", "program": "our DFT code", "energy_above_hull_meV_per_atom": 91, "magnetic_order": "none"}, "notes_on_the_results": {"notes": ["Part of La 5d lies far down, among the s bands, which pull its lower mark down to −8.4 eV, so that isn't given as a value.", "Within 1.5 eV of the Fermi level the density of states, per eV and atom and averaged over about 0.1 eV, is highest (2.11) at the lower end of that range. Within 1.5 eV of the Fermi level it is lowest (0.18) at +1.10 eV."]}, "run_times": {"this_property": ["Our DFT code, r²SCAN single point with density of states (10 atoms, 324 k-points, 1,792-point k-mesh for the density of states): 38 s on 16 vCPUs (AMD EPYC)."]}}